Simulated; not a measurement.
{"formula": "Ga2TeS2", "space_group": "I4_1md", "property": "Seebeck coefficient against doping and temperature", "of": {"carriers": "electrons"}, "method": {"name": "Boltzmann equation at a constant relaxation time, on HSE06's bands with spin–orbit coupling", "program": "The DFT code and BoltzTraP2 26.3.1", "known_error": "In our only tests with gaps over 1 eV in r²SCAN, on three oxides and TiCoSb, whose gaps reach 2.2 eV, it fell short of all 14 measured coefficients, typically by a third. Our tests had bands that were fitted to HSE06's levels at fewer k-points."}, "notes": ["Each mass is that of one parabolic band with as many electrons and the same conductivity or Seebeck coefficient.", "The values without an axis are for grains of all orientations side by side.", "While one sign of carrier conducts, the coefficient depends on how the relaxation time changes with energy, and not on its length. The second set of values has scattering in proportion to the density of states, which in doped crystals missed measurements by more, nearly always falling short, and sometimes had the wrong sign.", "Doping only moves the Fermi level in the static crystal's bands, which is crude at 10²¹ per cm³. Phonon drag and polarons are left out, and whether the crystal can be so doped or so heated isn't calculated.", "The remaining notes are on the crystal's structure and ground state.", "The gap in r²SCAN+rVV10 is typically 20 to 30% too narrow, by our tests.", "With spin–orbit coupling a gap in r²SCAN+rVV10 is usually too narrow, so it needn't be nearer the real one than the gap without."], "values": {"net_doping_per_cm3": [1e+18, 1e+19, 1e+20, 1e+21], "seebeck_coefficient_microvolt_per_K": {"300 K": [-505, -310, -140, -47], "600 K": [-615, -418, -230, -84], "900 K": [-675, -477, -284, -112]}, "seebeck_coefficient_with_scattering_by_density_of_states_microvolt_per_K": {"300 K": [-446, -251, -81, -12], "600 K": [-538, -341, -155, -25], "900 K": [-597, -399, -207, -46]}, "seebeck_coefficient_by_axis_microvolt_per_K": {"a": {"300 K": [-503, -308, -138, -47], "600 K": [-612, -414, -227, -85], "900 K": [-674, -476, -283, -114]}, "c": {"300 K": [-508, -313, -146, -47], "600 K": [-620, -423, -235, -82], "900 K": [-678, -480, -285, -108]}}, "conductivity_over_relaxation_time_1e18_per_ohm_m_s": {"300 K": [0.067, 0.66, 6.3, 49], "600 K": [0.059, 0.59, 5.7, 45], "900 K": [0.05, 0.5, 4.9, 38]}, "conductivity_over_relaxation_time_by_axis_1e18_per_ohm_m_s": {"a": {"300 K": [0.068, 0.67, 6.4, 47], "600 K": [0.059, 0.58, 5.6, 43], "900 K": [0.049, 0.49, 4.7, 37]}, "c": {"300 K": [0.065, 0.65, 6.3, 54], "600 K": [0.06, 0.6, 5.9, 48], "900 K": [0.052, 0.52, 5.1, 40]}}, "fermi_level_above_the_conduction_band_bottom_eV": {"300 K": [-0.09, -0.02, 0.06, 0.24], "600 K": [-0.23, -0.11, 0.02, 0.22], "900 K": [-0.41, -0.23, -0.05, 0.19]}, "conductivity_mass_in_electron_masses": {"300 K": [0.42, 0.42, 0.44, 0.57], "600 K": [0.48, 0.48, 0.49, 0.63], "900 K": [0.56, 0.56, 0.58, 0.74]}, "seebeck_mass_in_electron_masses": {"300 K": [1.1, 1.1, 1.2, 1.6], "600 K": [1.3, 1.3, 1.3, 1.5], "900 K": [1.4, 1.4, 1.4, 1.4]}, "highest_power_factor_over_relaxation_time_1e10_W_per_m_K2_s": {"300 K": 14, "600 K": 38, "900 K": 55}, "doping_at_that_power_factor_per_cm3": {"300 K": 4e+20, "600 K": 4e+20, "900 K": 5e+20}, "seebeck_coefficient_at_that_power_factor_microvolt_per_K": {"300 K": -81, "600 K": -136, "900 K": -165}, "with_a_coefficient_of_at_least_100_microvolt_per_K": {"highest_power_factor_over_relaxation_time_1e10_W_per_m_K2_s": {"300 K": 13}, "doping_at_that_power_factor_per_cm3": {"300 K": 2e+20}, "seebeck_coefficient_at_that_power_factor_microvolt_per_K": {"300 K": -101}}, "gap_of_these_bands_eV": 2.87}, "structure": {"cell": {"a": 7.079, "c": 10.117}, "sites": [["Ga", "8b", 0, 0.2222, 0], ["Te", "4a", 0, 0, 0.5883], ["S", "8b", 0, 0.2579, 0.2248]], "relaxed_in": "r²SCAN+rVV10", "starting_structure": "a calculated one from the Materials Project"}, "ground_state": {"method": "r²SCAN+rVV10", "program": "dft", "energy_above_hull_meV_per_atom": 0, "magnetic_order": "none"}, "notes_on_the_results": {"notes": ["HSE06's levels were calculated at every k-point. A rough fit to them, from r²SCAN's bands, served only to choose the first of those k-points.", "The bands have a gap of 2.87 eV, against a gap of 2.35 eV in r²SCAN with spin–orbit coupling.", "Within 0.3 eV of their bottom, the conduction bands have minima at the zone-boundary point k = (0.5, 0, 0.5) (4 valleys), at Γ (one valley, 0.07 eV higher), at Γ (one valley, 0.15 eV higher) and at Γ (one valley, 0.28 eV higher). Here k is in the reciprocal axes of the conventional cell. Valleys with a barrier of under 15 meV between them count as one. Where two bands cross, the interpolation can make the crossing look like a valley.", "The sums count the calculated bands' states within 1.2 eV of the band edges, with BoltzTraP2's limit on the Fermi function's argument (fd._FD_XMAX) set to 60. For the second set, our script finds the mean squared velocity at each energy in bins of 0.005 meV, on up to eight randomly shifted k-meshes.", "BoltzTraP2 interpolated the bands from 169 k-points that symmetry leaves distinct, and misses further points near the edges by about 1 meV. As a check, the sums were repeated with those further points in the interpolation, with other random shifts. That changes the given tables of Seebeck coefficients and conductivities by 1% or less, with a coefficient's size taken as at least 86 μV/K and at most 500.", "The highest power factor is sought among the dopings of 10¹⁷ to 10²¹ per cm³ that give the coefficient the carriers' own sign, and leave the Fermi level within 0.5 eV of the gap. At 300 K its coefficient is under 100 μV/K in size, so the carriers' own conduction of heat would leave a poor thermoelectric."]}, "run_times": {"this_property": ["r²SCAN single point, 2 runs (10 atoms): 7 s (75 k-points) and 13 s (144 k-points) on 4 vCPUs.", "r²SCAN single point with band energies, 2 runs (10 atoms, 75 k-points): 14 s (bands at 42 k-points) and 16 s (bands at 43 k-points) on 4 vCPUs.", "r²SCAN+SOC single point with band energies, 4 runs (10 atoms, 75 k-points): from 10 s (bands at 5 k-points) to 54 s (bands at 100 k-points) on 16 vCPUs (AMD EPYC), summing to 2.0 min.", "Gaussian-process model of a hybrid's correction to the bands, 3 runs: 1 to 2 s each on 4 vCPUs (Intel Xeon), summing to 5 s.", "HSE06+SOC single point with band energies, 5 runs (10 atoms, 16 k-points, light settings): from 3.6 min (bands at 14 k-points) to 27 min (bands at 96 k-points) on 16 vCPUs, summing to 66 min.", "BoltzTraP2, band interpolation and Boltzmann transport, 2 runs (10 atoms, 16 bands): 37 s (201 irreducible k-points) and 39 s (169 irreducible k-points) on 4 vCPUs (AMD EPYC).", "BoltzTraP2, band interpolation and search for valleys (10 atoms, 16 bands, 169 irreducible k-points): 3 s on 4 vCPUs (AMD EPYC).", "Together these used 18 vCPU-hours."]}}